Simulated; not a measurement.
{"formula": "RbLaO2", "space_group": "R-3m", "property": "effective masses", "method": {"name": "r²SCAN without spin–orbit coupling or phonons, as the bare bands' conductivity masses, averaged over each edge's carriers at 300 K", "program": "The DFT code and BoltzTraP2 26.3.1", "known_error": "In our tests against HSE06 with spin–orbit coupling, r²SCAN's mean masses were 8% off for the electrons of 12 semiconductors and 13% off for the holes of nine, which were mostly too light."}, "notes": ["A carrier's mass is the harmonic mean over directions.", "The distance to the next band is the least at one k-point, among the states within 0.1 eV of the edge.", "Coordinates of k are in the reciprocal axes of the conventional cell.", "The remaining notes are on the crystal's structure and ground state.", "The gap in r²SCAN is typically 20 to 30% too narrow, by our tests."], "structure": {"cell": {"a": 3.738, "c": 19.607}, "sites": [["Rb", "3a", 0, 0, 0], ["La", "3b", 0, 0, 0.5], ["O", "6c", 0, 0, 0.2275]], "relaxed_in": "r²SCAN", "starting_structure": "a measured one from the Crystallography Open Database"}, "values": {"electron_mass_mₑ": 0.7, "electron_masses_by_direction_mₑ": {"in the ab plane": 0.74, "along c": 0.64}, "electron_density_of_states_mass_mₑ": 1.5, "effective_density_of_conduction_states_at_300_K_per_cm3": 4.8e+19, "conduction_bottom_at": "zone-boundary point k = (0, 0.5, 1)", "distance_to_the_next_conduction_band_eV": 1.69, "hole_mass_mₑ": 2.2, "hole_masses_by_direction_mₑ": {"in the ab plane": 1.9, "along c": 3.1}, "hole_density_of_states_mass_mₑ": 8.6, "effective_density_of_valence_states_at_300_K_per_cm3": 6.3e+20, "valence_top_at": "zone-boundary point k = (0, 0.5, 1)", "distance_to_the_next_valence_band_eV": 0.0}, "ground_state": {"method": "r²SCAN", "program": "dft", "energy_above_hull_meV_per_atom": 0, "magnetic_order": "none"}, "run_times": {"this_property": ["r²SCAN single point with band energies, 5 runs (4 atoms, 108 k-points): from 4 s (bands at 260 k-points) to 10 s (bands at 320 k-points) on 4 vCPUs (AMD EPYC), summing to 32 s.", "BoltzTraP2, band interpolation and Boltzmann transport (4 atoms, 4 bands, 613 irreducible k-points): 12 s on 4 vCPUs (Intel Xeon).", "Together these used 2.9 vCPU-minutes."]}}